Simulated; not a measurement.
{"fragment": "MoO(H2O)(NH2)", "formula": "MoH4NO2", "face": "β-Mo₂N(001)", "about": "Part of a network of reactions for the thermal atomic layer deposition of Mo2N on itself. The slab was cut from the crystal at rev-vdW-DF2's lattice (a = 4.244, c = 7.987 Å), and is 10.3 Å thick, with its lowest 67% of atoms held and Mo and N outermost. In rev-vdW-DF2 it had the lowest surface energy of 12 endings with the film's own formula, of 8 low-index faces that aren't polar, each in its smallest cell. In rev-vdW-DF2's tests of this slab with Cl, CO and an adatom, a finer k-mesh than the energies' moved an energy of adsorption by up to 0.03 eV (1.3%), a wider cell (where the site was the same) by 0.01 eV (0.4%), and more held layers by 0.01 eV (0.6%), where the percentages are of those energies' mean size. In rev-vdW-DF2 3.5% of the bulk crystal's phonon modes are imaginary, down to 125i cm⁻¹, so it may distort, though this slab didn't. By that functional's static energies this ending would take up more N wherever the film is stable, so a lone fragment here binds to a face that would probably be partly covered. Vibrations are taken on a rigid slab, so by the reduced mass the stretch of a bond to one of its N, other than H's, can be a quarter or more too low. The film is taken to be this form of the crystal, though it may grow in another, or be amorphous.", "method": "Plane-wave PAW DFT. rev-vdW-DF2 made the structures and vibrations, from starts that learned potentials proposed, and r²SCAN+rVV10, optB88-vdW and RPBE are single points on those structures. optB88-vdW is close kin to rev-vdW-DF2, so their agreement shows little, and RPBE has no dispersion, so it binds large fragments too weakly. A star marks what is adsorbed. Each fragment is alone in its cell on a clean face, where a film that grows is crowded and rough. Energies are electronic, with no zero-point energy unless they say so. The slab is Mo72N36, with its lowest 72 atoms held, in a cell of 1.08 nm² by 27.5 Å, with a dipole correction. Its k-mesh is 2×2 shifted for structures and 3×3 shifted for energies, which are extrapolated from a Gaussian smearing of 0.2 eV. Each energy had a search for lower electronic states. rev-vdW-DF2's also tested for a magnet, and the other methods have spin only where it found one. Free molecules and solids were relaxed in rev-vdW-DF2 too, in cells and meshes of their own, and each method has one cutoff for them and the slab. Atoms count as bonded within 1.22 times the sum of their covalent radii plus 0.1 Å, and hollows of different stacking aren't told apart. Wavenumbers are with the slab held still, so by the reduced mass the stretch of a bond to one of its atoms is too low, by up to about half where that atom is much the lighter.", "search": "The learned potential PET-MAD relaxed 112 starts, which were made by docking it at random sites. It then tried 64 changes to the lowest. Another learned potential relaxed 144 more starts. DFT relaxed 2 of the proposed structures.", "known_errors": ["Against 9 binding energies of H, O and small molecules on Ru, Rh and Ir, derived from measurements, the mean absolute error was 0.33 eV (29% of the mean size) in rev-vdW-DF2, 0.49 (43%) in r²SCAN+rVV10, 0.33 (29%) in optB88-vdW and 0.29 (25%) in RPBE. In rev-vdW-DF2, all of them were too strong. RPBE's error is mostly that of NH₃ and two alkanes, which it binds too weakly or not at all. In rev-vdW-DF2, 7 differences between them of over 0.2 eV (0.61 on average) were 25% off, and 100% had the right sign. So rev-vdW-DF2 missed our pass mark (0.2 eV and 25%, with differences under 50% off and 85% right in sign). Trends between faces are barely tested. No measured case had a halogen, a precursor or a large ligand, or was on Mo or a compound.", "In all 26 whole reactions that were checked against tabulated enthalpies (of metal halides, carbonyls and RuO₄), all four methods put the way from the gaseous precursor to the film too far uphill, by a mean 1.6 to 1.9 eV a molecule (47% to 57% of the mean size). Their spread doesn't show this error, and how it's shared among the steps is unknown.", "A random 75 early fragments were searched again, about three times as hard and from another seed. In rev-vdW-DF2 that found a state over 0.1 eV lower (3% of a mean formation energy) in 6 of them, by at most 0.8 eV. The larger ones among them had had about 50 to 65 starts on PET-MAD, where later ones have 112."], "first_starts_that_became_something_else_on_PET-MAD": {"MoO(NH2)* + H2O*": 24, "MoO(NH3)(OH)*": 4, "Mo(NH2)(OH)* + OH*": 1}, "formation_energy_eV": {"reaction": "Mo(solid) + NH3(g) + 2 H2O(g) → MoO(H2O)(NH2)* + 1.5 H2(g)", "rev-vdW-DF2": -2.62, "r²SCAN+rVV10": -2.83, "optB88-vdW": -2.78, "RPBE": -1.33, "range": "1.50 eV, 63% of their mean size (0.21 eV without RPBE)", "signs": "agree"}, "in_rev-vdW-DF2": {"bonded": "Mo to 4 Mo; N to 1 Mo; O to 1 Mo", "bonds_to_the_slab_Å": {"Mo1–Mo(s)": [2.59, 2.64, 2.73, 2.8], "N2–Mo(s)": [2.16], "O8–Mo(s)": [2.01]}, "own_bonds_Å": {"Mo1–N2": 2.12, "N2–H3": 1.03, "N2–H4": 1.03, "Mo1–O5": 2.31, "O5–H6": 0.97, "O5–H7": 0.99, "Mo1–O8": 1.88}, "bader_charge_e": -0.54, "bader_charges_e": {"Mo1": 0.91, "N2": -1.19, "H3": 0.35, "H4": 0.35, "O5": -1.12, "H6": 0.57, "H7": 0.6, "O8": -1.01}, "work_function_eV": {"clean": 4.15, "with_it": 3.37}, "d_band_centre_of_the_bonded_atoms_when_clean_eV": -0.3, "largest_move_of_a_slab_atom_Å": 0.14, "wavenumbers_cm-1": "47 114 132 161 176 181 247 280 298 387 449 500 525 545 616 677 695 718 1475 1553 3329 3408 3443 3687", "poses_and_their_eV_above_it_on_the_structures_mesh": [["Mo to 4 Mo; N to 1 Mo; O to 1 Mo", 0.0], ["Mo to 4 Mo; N to 1 Mo; O to 1 Mo", 0.19]], "structure_Å": "Mo1 0.00 0.00 1.47; N2 1.48 1.46 1.87; H3 1.22 2.36 2.27; H4 2.36 1.15 2.31; O5 -0.32 -0.14 3.75; H6 -0.74 0.65 4.14; H7 -1.05 -0.79 3.60; O8 -1.31 -1.33 1.71; Mo(s) 1.57 1.52 -0.29; Mo(s) -1.46 -1.50 -0.28; Mo(s) -1.35 1.44 -0.20; Mo(s) 1.47 -1.40 -0.22"}, "run_times": ["a search for a fragment's poses with the learned potential PET-MAD (116 atoms): 1,166 s on 16 vCPUs (AMD EPYC).", "relaxations with a learned potential, and not DFT (116 atoms): 38 s on one shared H100.", "rev-vdW-DF2 relaxation of a slab, 3 runs (108 to 116 atoms): 56 to 348 s each on 16 vCPUs (AMD EPYC, Intel Xeon).", "rev-vdW-DF2 single point on a slab, with a search for lower electronic states, 3 runs (108 to 116 atoms): 31 to 1,487 s each on 16 vCPUs (AMD EPYC, Intel Xeon).", "r²SCAN+rVV10 single point on a slab, with a search for lower electronic states, 2 runs (108 to 116 atoms): 227 to 667 s each on 16 vCPUs (AMD EPYC, Intel Xeon).", "optB88-vdW single point on a slab, with a search for lower electronic states, 2 runs (108 to 116 atoms): 95 to 177 s each on 16 vCPUs (Intel Xeon).", "RPBE single point on a slab, with a search for lower electronic states, 2 runs (108 to 116 atoms): 114 to 122 s each on 16 vCPUs (Intel Xeon).", "rev-vdW-DF2 force constants of an adsorbate by finite differences in the DFT code, 2 runs (116 atoms): 667 to 1,035 s each on 16 vCPUs (Intel Xeon)."]}